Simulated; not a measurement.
{"formula": "Y2Ag3Zn", "space_group": "Fmmm", "property": "optical response and colour of a metal", "method": {"name": "r²SCAN", "program": "dft", "known_error": "In our tests on 21 metals, its reflectance near 633 nm missed the measured one by 4 percentage points in the median, but by 19 to 28 in copper, TiN and AuAl₂, and in an earlier test by 38 in VN."}, "notes": ["The spectrum is that of independent particles, without local fields or spin–orbit coupling. The free electrons' damping isn't calculated, but taken as 0.1 eV. The transitions between bands are smeared by 0.1 eV, and their lifetimes, which would smooth peaks and dips, are left out.", "A reflectance is a flat surface's at normal incidence, and the colour is that of its mirror reflection in daylight. They and ε are means over polarisations. The film is free-standing and has that mean ε, and the sunlight is AM1.5G. The sphere is far smaller than the wavelength, and a value for a range is a mean over photon energy.", "r²SCAN puts the filled d bands of Ag too high, so any transitions from them begin too low, in a true metal by some tenths of an eV.", "The lowest plasmon is taken as the first energy at which ε₁ rises through zero with an ε₂ under 2, or under 5 if that zero is sharp. The strongest peak of energy loss can lie far higher. Over 8 eV ε₁ often grazes zero, so the plasmon can be many eV wide, and another zero could have counted. Its energy hasn't been tested against measurement."], "values": {"unscreened_plasma_energy_of_free_electrons_eV": 4.67, "least_unscreened_plasma_energy_over_polarisations_eV": 4.03, "polarisation_of_plasmon_and_onset": "along c", "lowest_plasmon_eV": 11.74, "interband_onset_eV": null, "reflectance_percent": {"450 nm": 46, "550 nm": 71, "633 nm": 76, "650 nm": 76}, "permittivity_at_633_nm": {"ε1": -13, "ε2": 10}, "interband_ε2": {"0.5 eV": 79, "0.75 eV": 53, "1 eV": 35, "1.25 eV": 23, "1.5 eV": 18, "2 eV": 9.0, "3 eV": 6.0, "5 eV": 5.2}, "plasmonic_quality_−ε1/ε2_at_633_nm": 1.3, "colour_CIELAB": {"L*": 87, "a*": -3, "b*": 20, "C*": 21}, "sunlight_absorbed_by_an_opaque_piece_percent": 29, "daylight_through_a_10_nm_film_percent": 44, "width_of_hyperbolic_range_eV": 0.0, "absorption_of_a_small_sphere_in_water_um2_per_um3": {"400 to 700 nm": 35, "700 to 1350 nm": 3.9}, "mean_interband_ε2_from_800_to_2500_nm": 38}, "structure": {"cell": {"a": 6.883, "b": 9.296, "c": 16.083}, "sites": [["Y", "8f", 0.25, 0.25, 0.25], ["Y", "8g", 0.2479, 0, 0], ["Ag", "8i", 0, 0, 0.1702], ["Ag", "16m", 0, 0.2432, 0.4147], ["Zn", "8i", 0, 0, 0.3331]], "relaxed_in": "r²SCAN", "starting_structure": "a guess, made by putting other elements into a known structure and scaling its cell"}, "ground_state": {"method": "r²SCAN", "program": "dft", "energy_above_hull_meV_per_atom": 49, "magnetic_order": "none"}, "notes_on_the_results": {"notes": ["The free electrons' plasma energy is 4.67 eV (4.0 along a, 4.9 along b and 5.0 along c). The plasmon is given for light polarised along c, where the crystal conducts best. That polarisation's ε₁ first rises through zero at 3.57 eV, but with an ε₂ of 4.4 that is too damped to count as a plasmon. With such a loss a zero counts only if its width is under a fifth of its energy, and this one's width is 1.63 eV. The lowest zero that is sharp, or has little loss, is the plasmon at 11.74 eV.", "Up to 8 eV, the mean ε₂ of the transitions between bands has a local peak of 8.3 at 5.6 eV. For light polarised along c, the ε₂ of the transitions between bands is already over 1 at 0.3 eV, the lowest energy that is looked at, so no onset is given. A clear window, in which it stays under 1 just above the plasmon, is looked for only where the plasmon lies under 5 eV.", "At 633 nm, depending on the polarisation, it reflects 69% along a, 79% along b and 79% along c, a contrast of 10 points.", "Between 0.5 and 5 eV, a small sphere of it in water absorbs with its most prominent peak at 4.12 eV, where its cross-section for each volume is 72 μm² per μm³ and ε is −1.2 + 3.6i for the polarisation that absorbs most. The sphere's plasmon needs ε₁ near −3.5 and a small ε₂.", "From 4.18 eV to 5.62 eV, ε₁ is negative for one polarisation and positive for another, and that is the widest of several such stretches. But to count as hyperbolic it has to be larger in size than ε₂ in both, and no such range is 0.05 eV wide. Within that stretch it comes nearest at 4.28 eV, where ε is −0.52 + 3.9i along a, 0.55 + 3.9i along b and 0.48 + 3.8i along c."]}, "run_times": {"this_property": ["r²SCAN single point with independent-particle optics (12 atoms, 240 k-points, 120-point k-mesh for the optics, 187 bands, k·p interpolation between the k-points): 4.4 min on 4 vCPUs (Intel Xeon)."]}}